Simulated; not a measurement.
{"formula": "YRh5Si2", "space_group": "Immm", "property": "orbital make-up of the electronic states", "method": {"name": "r²SCAN, with Löwdin's projections of the states", "program": "our DFT code", "known_error": "In our tests on 61 crystals, our DFT code and VASP agreed within 0.05 eV on a centre and 1 point on a share nine times in ten, but another choice of orbitals often changes a share by 10 to 60% of itself, and typically moves a centre by 0.1 eV, or by 0.3 for an early metal's d and 0.7 for a metal's p."}, "notes": ["Our DFT code projects the states on free atoms' orbitals, made orthogonal by Löwdin's method, and our own script averages over energy, so counts and shares are approximate.", "A shell's centre is the mean energy of the middle 80% of its filled states, over all its element's atoms, and its marks are the means around their 10% and 90% points. Its count includes its share of the bonds, so a formally empty shell has one too.", "Energies are from the Fermi level, and states are counted down to −12 eV, or −17 for Y 4d and Si 3p. A shell may have gaps between its marks, so its centre is a mean and needn't be a level. Weight in a distant band can pull a mark far out, and the centre too.", "Densities of states are of both spins, and are converged to about 5%, except beside narrow peaks and in dips. Those at the Fermi level are averaged over about 0.1 eV, so beside a steep edge they take in its tail.", "The rest of the states lies in shells that aren't named, such as most elements' outer s, or in no orbital, as between the atoms. Most metals' empty p shells aren't projected on, so their neighbours' counts and shares take in part of that weight.", "The d shell of Y is wide enough to take in part of the neighbours' states, so its weight in the filled states and at the Fermi level can be too high."], "values": {"filled_shells": {"Y 4d": {"electrons_per_atom": 1.9, "centre_eV": -2.53, "lower_mark_eV": -6.0, "upper_mark_eV": -0.6}, "Rh 4d": {"electrons_per_atom": 8.4, "centre_eV": -2.68, "lower_mark_eV": -5.0, "upper_mark_eV": -0.7}, "Si 3p": {"electrons_per_atom": 2.6, "centre_eV": -4.27, "lower_mark_eV": -5.8, "upper_mark_eV": -1.4}}, "states_at_the_fermi_level_per_eV_per_atom": 0.56, "mean_states_per_eV_per_atom_in_ranges_from_the_fermi_level": {"−1.5 to 0 eV": 1.06, "−0.3 to 0 eV": 0.81, "0 to 0.3 eV": 0.55, "0 to 1.5 eV": 0.4}, "shares_at_the_fermi_level_percent": {"Rh 4d": 72, "Si 3p": 9, "Y 4d": 7, "the rest": 12}, "states_at_the_fermi_level_per_eV_per_atom_of_its_element": {"Y 4d": 0.32, "Rh 4d": 0.65, "Si 3p": 0.2}}, "structure": {"cell": {"a": 3.824, "b": 6.658, "c": 9.75}, "sites": [["Y", "2a", 0, 0, 0], ["Rh", "2d", 0.5, 0, 0.5], ["Rh", "8l", 0, 0.2017, 0.3542], ["Si", "4j", 0.5, 0, 0.2634]], "relaxed_in": "r²SCAN", "starting_structure": "a calculated one from the Alexandria database"}, "ground_state": {"method": "r²SCAN", "program": "our DFT code", "energy_above_hull_meV_per_atom": 63, "magnetic_order": "none"}, "notes_on_the_results": {"notes": ["Within 1.5 eV of the Fermi level the density of states, per eV and atom and averaged over about 0.1 eV, is highest (1.36) at the lower end of that range. Within 1.5 eV of the Fermi level it is lowest (0.24) at +1.30 eV."]}, "run_times": {"this_property": ["Our DFT code, r²SCAN single point with density of states (8 atoms, 11×11×11 k-mesh, 20×20×20 k-mesh for the density of states): 34 s on 16 vCPUs (AMD EPYC)."]}}